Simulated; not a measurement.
{"molecule": "Pd(allyl)H", "what": "How (allyl)hydridopalladium ionises, takes up an electron and breaks into ions, in the gas", "formula": "C3H6Pd", "ligands": {"allyl": "allyl"}, "about": "Each species is calculated as one molecule in vacuum, in its lowest form found. Molecules are chosen to fill series, and some have never been made.", "series": ["The ions of PdHX, in the gas", "The ions of Pd(allyl)X, in the gas", "The ions of Pd(allyl)₂₋ₙHₙ, in the gas", "Ions by the loss of X from PdHX, in the gas", "Ions by the loss of allyl from Pd(allyl)X, in the gas", "Ions by the loss of H from PdHX, in the gas", "Ions by the loss of X from Pd(allyl)X, in the gas"], "method": {"program": "PySCF 2.15.1, with density fitting. Our own code converges most of its orbitals, by direct minimisation, moves the atoms, and does some of its sums in a faster order.", "structures": "Relaxed in ωB97X-D3(BJ) and def2-TZVP (def2-SVP on C and H past 12 atoms), with core potentials beyond Kr, and with diffuse s and p functions for an anion. Differences of its forces gave the harmonic vibrations. Hirshfeld's charges and spins rest on spherical, spin-restricted Hartree–Fock atoms in their ground configurations, with fractional fillings.", "search": "A neutral's shapes, conformers and spins were searched with the learned potential OrbMol-v2, and then with DFT. Each ion was relaxed in its likely spins, first in def2-SVP, from the neutral's structure, from forms that the potential proposed and, with up to 8 atoms, from stretched and bent ones. It's the lowest form that any start reached, even if its bonds changed. Other isomers weren't searched for, and may lie lower.", "energies": "Differences of single points on those structures, with all electrons and scalar relativity (X2C), in x2c-TZVPPall with diffuse s, p and d functions (on H, x2c-TZVPall with a diffuse s). Each electronic state is the lowest found in ωB97X-D3(BJ), and the other methods start from it. Open shells are unrestricted, and so is a singlet where that was found to lower it. The main method is ωB97M-V, whose VV10 term is added after convergence, and B2GP-PLYP is a double hybrid. Each species has the spin that is lowest in ωB97M-V, unless all three other functionals put another lower. PBE0, and r²SCAN more so, tend to spread a hole or an extra electron too widely, which makes such ions too stable. An anion counts only if it holds its electron, in ωB97M-V and at its own structure, since the energy of one that doesn't depends on the basis.", "CCSD(T)": "On BHandHLYP's determinant of the same state, in x2c-QZVPPall with diffuse s to f functions (on H, x2c-TZVPPall with diffuse s and p). The empty orbitals are cut to the natural ones with fillings over about 10⁻⁴, and MP2 adds the rest. The valence is correlated, with the outer core of groups 1 to 12 and the filled d shell of groups 13 and 14. It isn't extrapolated to a complete basis.", "shared_terms": "Every method's value includes the same spin–orbit shift, from two-component X2C with Boettger's screening, in a split-valence basis, with 30% exact and 70% non-collinear Slater exchange, whose spin part is scaled where a transition metal's spin would otherwise change. In tests that scaling itself lowered a state by up to 0.14 eV (2% of an ionisation energy), and which states had it isn't recorded. The shift can also miss much of a degenerate level's lowering, which matters most in small radicals of heavy metals. Adiabatic values and thresholds are for 0 K, with the same unscaled zero-point energies. Vertical ones have none. An affinity is positive where the anion lies below the neutral.", "neutrals_whose_search_was_refined_in_PBE0-D3(BJ)_in_dft": ["Pd(allyl)H", "allyl", "Pd(allyl)"]}, "checks_against_measurements": ["On 24 measured vertical ionisation energies of transition metals' compounds (d⁰ and d¹⁰ halides and oxides, metallocenes and two carbonyls), ωB97M-V is off by a mean of 0.22 eV (2.3%), which passes the limit of 5% that was set beforehand, as do its trends. It had no case like this one, so this counts as unchecked.", "On 23 measured adiabatic ionisation energies of transition metals' compounds (small oxides, carbonyls, Cp compounds and three monofluorides), ωB97M-V is off by a mean of 0.22 eV (2.9%), which passes the limit of 5% that was set beforehand, as do its trends. It had no case like this one, so this counts as unchecked.", "On 36 measured adiabatic electron affinities of transition metals' compounds (mostly oxides and carbonyls, with only two halides), ωB97M-V is off by a mean of 0.20 eV (9.8%), which passes the limit of 12% that was set beforehand, as do its trends. It had no case like this one, so this counts as unchecked.", "On 14 measured vertical detachment energies (two thirds of them of metal halides' closed-shell anions), ωB97M-V is off by a mean of 0.13 eV (2.7%), but that is too few to judge. It gave no value for 1 more. Its mean signed error is -2.0%, and its largest is 0.22 eV. Its differences between related molecules are 17% off, and 5 of the 5 that are clearly not zero have the right sign. The other methods' mean errors are PBE0-D3(BJ) 11.1% on 14, r²SCAN-D4 15.0% on 14, B2GP-PLYP-D3(BJ) 5.4% on 14, CCSD(T) 1.2% on 14.", "On 16 measured thresholds of dissociative ionisation (of halomethanes, three hydrides and three carbonyls), ωB97M-V is off by a mean of 0.25 eV (2.1%), which passes the limit of 3% that was set beforehand, as do its trends. It had no case like this one, so this counts as unchecked.", "Vertical affinities and the other thresholds have no check of their own."], "check_of_the_search": "120 of these molecules, of up to 25 atoms, were drawn at random and calculated again from other starts, with twice the search. Of 63 main-group ones, 59 kept their ionisation energies and adiabatic affinity within 0.05 eV (about 0.5% of an ionisation energy), and in 1 a value changed by over 0.2 eV or only one search found the ion. Of 57 with a transition metal, 54 kept their ionisation energies and adiabatic affinity within 0.05 eV (about 0.5% of an ionisation energy), and in none a value changed by over 0.2 eV or only one search found the ion.", "check_in_a_second_code": "Psi4 1.11 repeated ωB97M-V's single points for 56 small molecules drawn at random, from its own first guess and with no search for the electronic state. Of 99 adiabatic ionisation energies and affinities, 88 agree within 0.02 eV (about 0.2% of an ionisation energy, or 1% of an affinity), and 9 differ by over 0.1 eV. In 8 of those Psi4's total energies are the higher, as they would be if it stopped in a higher state. The median difference is 0.3 meV. ", "doubts": ["Some of these results are doubtful; see the notes after them."], "ionisation": {"vertical_ionisation_energy": {"eV": {"ωB97M-V": 8.3, "PBE0-D3(BJ)": 8.28, "r²SCAN-D4": 8.28, "B2GP-PLYP-D3(BJ)": 8.44, "CCSD(T)": 8.43}, "agreement": "They agree on its sign, and span 0.16 eV (2% of ωB97M-V's).", "of_which_eV": {"spin–orbit": 0.0}}, "adiabatic_ionisation_energy": {"the_ion_is": "rearranged", "eV": {"ωB97M-V": 6.61, "PBE0-D3(BJ)": 6.72, "r²SCAN-D4": 7.06, "B2GP-PLYP-D3(BJ)": 6.95, "CCSD(T)": 6.99}, "agreement": "They agree on its sign, and span 0.45 eV (7% of ωB97M-V's).", "of_which_eV": {"zero-point": 0.12, "spin–orbit": -0.02}}, "the_ion's_relaxation_from_the_neutral's_structure_in_ωB97M-V_eV": -1.79, "the_orbital_that_is_emptied_in_ωB97M-V": {"percent_on": {"Pd 4d": 32, "H 1s": 31, "C 2p": 28, "Pd 5s": 4}, "rms_radius_Å": 1.8, "without_that_electron_it_is_a": "doublet"}, "notes": ["Pd(allyl)H⁺ has 1 stretched or broken Pd–C bond (3.02 Å), 1 stretched or broken Pd–H bond (3.16 Å) and 1 new C–H contact at a bonding distance (1.09 Å).", "A spectrum is unlikely to show the adiabatic value, since that form is so unlike the neutral, and a barrier may lie between them."]}, "attachment": {"vertical_electron_affinity": {"eV": {"ωB97M-V": 0.46, "PBE0-D3(BJ)": 0.54, "r²SCAN-D4": 0.62, "B2GP-PLYP-D3(BJ)": 0.51, "CCSD(T)": 0.54}, "agreement": "They agree on its sign, and span 0.16 eV (35% of ωB97M-V's).", "of_which_eV": {"spin–orbit": 0.0}}, "adiabatic_electron_affinity": {"eV": {"ωB97M-V": 0.89, "PBE0-D3(BJ)": 0.89, "r²SCAN-D4": 0.95, "B2GP-PLYP-D3(BJ)": 0.77, "CCSD(T)": 0.89}, "agreement": "They agree on its sign, and span 0.18 eV (20% of ωB97M-V's).", "of_which_eV": {"zero-point": 0.1, "spin–orbit": 0.0}}, "anion's_vertical_detachment_energy": {"eV": {"ωB97M-V": 1.3, "PBE0-D3(BJ)": 1.27, "r²SCAN-D4": 1.3, "B2GP-PLYP-D3(BJ)": 1.15, "CCSD(T)": 1.24}, "agreement": "They agree on its sign, and span 0.15 eV (12% of ωB97M-V's).", "of_which_eV": {"spin–orbit": 0.0}}, "the_ion's_relaxation_from_the_neutral's_structure_in_ωB97M-V_eV": -0.32, "the_extra_electron's_orbital_in_the_relaxed_anion_in_ωB97M-V": {"percent_on": {"C 2p": 40, "Pd 4d": 31, "Pd 5s": 12, "H 1s": 7, "beyond the free atoms' filled and partly filled shells": 8}, "rms_radius_Å": 2.1, "without_that_electron_it_is_a": "singlet"}}, "breaking": {"a_threshold_is": "The least energy that an electron has to bring, for two parts at rest in their lowest forms. An ion can appear later than that, since no barrier or rate of breaking is calculated, and attachment happens only at the molecule's resonances, which aren't calculated either. A negative threshold means that the step gives out energy. To break a bond into neutrals or an ion pair, an electron usually has to excite the molecule first, which can take several eV more than the energy given. Only the breaks that are listed were calculated, and another, such as one within a ligand or the loss of H2 or HX, may need less.", "breaks": [{"parts": [{"species": "PdH", "name": "palladium monohydride", "spins": {"PdH": "doublet", "PdH⁺": "singlet", "PdH⁻": "singlet"}, "in_ωB97M-V_eV": {"adiabatic ionisation energy": 8.54, "adiabatic electron affinity": 1.01}}, {"species": "allyl", "name": "allyl radical", "spins": {"allyl": "doublet", "allyl⁺": "singlet", "allyl⁻": "singlet"}, "in_ωB97M-V_eV": {"adiabatic ionisation energy": 8.01, "adiabatic electron affinity": 0.49}}], "thresholds": [{"bond dissociation energy at 0 K": "Pd(allyl)H → PdH + allyl", "eV": {"ωB97M-V": 1.99, "PBE0-D3(BJ)": 2.04, "r²SCAN-D4": 2.2, "B2GP-PLYP-D3(BJ)": 2.37, "CCSD(T)": 2.31}, "agreement": "They agree on its sign, and span 0.38 eV (19% of ωB97M-V's).", "of_which_eV": {"zero-point": -0.19, "spin–orbit": 0.0}}, {"dissociative ionisation": "e⁻ + Pd(allyl)H → PdH⁺ + allyl + 2 e⁻", "eV": {"ωB97M-V": 10.54, "PBE0-D3(BJ)": 10.78, "r²SCAN-D4": 11.06, "B2GP-PLYP-D3(BJ)": 10.98, "CCSD(T)": 10.82}, "agreement": "They agree on its sign, and span 0.52 eV (5% of ωB97M-V's).", "of_which_eV": {"zero-point": -0.16, "spin–orbit": 0.0}, "dissociation_energy_of_Pd(allyl)H⁺_into_these_in_ωB97M-V_eV": 3.92}, {"dissociative ionisation": "e⁻ + Pd(allyl)H → PdH + allyl⁺ + 2 e⁻", "eV": {"ωB97M-V": 10.0, "PBE0-D3(BJ)": 10.23, "r²SCAN-D4": 10.51, "B2GP-PLYP-D3(BJ)": 10.34, "CCSD(T)": 10.4}, "agreement": "They agree on its sign, and span 0.51 eV (5% of ωB97M-V's).", "of_which_eV": {"zero-point": -0.12, "spin–orbit": 0.0}, "dissociation_energy_of_Pd(allyl)H⁺_into_these_in_ωB97M-V_eV": 3.39}, {"dissociative attachment": "e⁻ + Pd(allyl)H → PdH⁻ + allyl", "eV": {"ωB97M-V": 0.99, "PBE0-D3(BJ)": 0.91, "r²SCAN-D4": 0.92, "B2GP-PLYP-D3(BJ)": 1.05, "CCSD(T)": 0.99}, "agreement": "They agree on its sign, and span 0.14 eV (14% of ωB97M-V's).", "of_which_eV": {"zero-point": -0.19, "spin–orbit": 0.01}, "dissociation_energy_of_Pd(allyl)H⁻_into_these_in_ωB97M-V_eV": 1.87}, {"dissociative attachment": "e⁻ + Pd(allyl)H → PdH + allyl⁻", "eV": {"ωB97M-V": 1.51, "PBE0-D3(BJ)": 1.64, "r²SCAN-D4": 1.87, "B2GP-PLYP-D3(BJ)": 1.9, "CCSD(T)": 1.84}, "agreement": "They agree on its sign, and span 0.39 eV (26% of ωB97M-V's).", "of_which_eV": {"zero-point": -0.26, "spin–orbit": 0.0}, "dissociation_energy_of_Pd(allyl)H⁻_into_these_in_ωB97M-V_eV": 2.39}, {"ion pair": "e⁻ + Pd(allyl)H → PdH⁻ + allyl⁺ + e⁻", "eV": {"ωB97M-V": 9.0, "PBE0-D3(BJ)": 9.1, "r²SCAN-D4": 9.22, "B2GP-PLYP-D3(BJ)": 9.03, "CCSD(T)": 9.08}, "agreement": "They agree on its sign, and span 0.22 eV (2% of ωB97M-V's).", "of_which_eV": {"zero-point": -0.13, "spin–orbit": 0.01}}]}, {"parts": [{"species": "Pd(allyl)", "name": "(allyl)palladium", "spins": {"Pd(allyl)": "doublet", "Pd(allyl)⁺": "singlet", "Pd(allyl)⁻": "singlet"}, "in_ωB97M-V_eV": {"adiabatic ionisation energy": 6.33, "adiabatic electron affinity, to Pd(allyl)⁻ (rearranged)": 0.8}, "notes": ["Pd(allyl)⁻ has 1 stretched or broken Pd–C bond (3.87 Å).", "In the search's def2-SVP, the lowest form with the neutral's bonds is a singlet 0.5 eV higher, which may not be a minimum."]}, {"species": "H", "name": "hydrogen atom", "spins": {"H": "doublet", "H⁺": "singlet", "H⁻": "singlet"}, "in_ωB97M-V_eV": {"adiabatic ionisation energy": 13.45, "adiabatic electron affinity": 0.76}}], "thresholds": [{"bond dissociation energy at 0 K": "Pd(allyl)H → Pd(allyl) + H", "eV": {"ωB97M-V": 2.67, "PBE0-D3(BJ)": 2.66, "r²SCAN-D4": 2.86, "B2GP-PLYP-D3(BJ)": 2.74, "CCSD(T)": 2.88}, "agreement": "They agree on its sign, and span 0.22 eV (8% of ωB97M-V's).", "of_which_eV": {"zero-point": -0.24, "spin–orbit": 0.0}}, {"dissociative ionisation": "e⁻ + Pd(allyl)H → Pd(allyl)⁺ + H + 2 e⁻", "eV": {"ωB97M-V": 9.0, "PBE0-D3(BJ)": 9.01, "r²SCAN-D4": 9.22, "B2GP-PLYP-D3(BJ)": 8.97, "CCSD(T)": 9.12}, "agreement": "They agree on its sign, and span 0.25 eV (3% of ωB97M-V's).", "of_which_eV": {"zero-point": -0.17, "spin–orbit": 0.0}, "dissociation_energy_of_Pd(allyl)H⁺_into_these_in_ωB97M-V_eV": 2.39}, {"dissociative ionisation": "e⁻ + Pd(allyl)H → Pd(allyl) + H⁺ + 2 e⁻", "eV": {"ωB97M-V": 16.13, "PBE0-D3(BJ)": 16.3, "r²SCAN-D4": 16.47, "B2GP-PLYP-D3(BJ)": 16.32, "CCSD(T)": 16.48}, "agreement": "They agree on its sign, and span 0.35 eV (2% of ωB97M-V's).", "of_which_eV": {"zero-point": -0.24, "spin–orbit": 0.0}, "dissociation_energy_of_Pd(allyl)H⁺_into_these_in_ωB97M-V_eV": 9.51}, {"dissociative attachment": "e⁻ + Pd(allyl)H → Pd(allyl)⁻ (rearranged) + H", "eV": {"ωB97M-V": 1.88, "PBE0-D3(BJ)": 1.75, "r²SCAN-D4": 1.88, "B2GP-PLYP-D3(BJ)": 1.69, "CCSD(T)": 1.79}, "agreement": "They agree on its sign, and span 0.19 eV (10% of ωB97M-V's).", "of_which_eV": {"zero-point": -0.27, "spin–orbit": 0.01}, "dissociation_energy_of_Pd(allyl)H⁻_into_these_in_ωB97M-V_eV": 2.76}, {"dissociative attachment": "e⁻ + Pd(allyl)H → Pd(allyl) + H⁻", "eV": {"ωB97M-V": 1.91, "PBE0-D3(BJ)": 2.07, "r²SCAN-D4": 2.18, "B2GP-PLYP-D3(BJ)": 2.23, "CCSD(T)": 2.16}, "agreement": "They agree on its sign, and span 0.32 eV (17% of ωB97M-V's).", "of_which_eV": {"zero-point": -0.24, "spin–orbit": 0.0}, "dissociation_energy_of_Pd(allyl)H⁻_into_these_in_ωB97M-V_eV": 2.8}, {"ion pair": "e⁻ + Pd(allyl)H → Pd(allyl)⁺ + H⁻ + e⁻", "eV": {"ωB97M-V": 8.24, "PBE0-D3(BJ)": 8.43, "r²SCAN-D4": 8.54, "B2GP-PLYP-D3(BJ)": 8.46, "CCSD(T)": 8.4}, "agreement": "They agree on its sign, and span 0.30 eV (4% of ωB97M-V's).", "of_which_eV": {"zero-point": -0.17, "spin–orbit": 0.0}}]}], "notes": ["In ωB97M-V the lowest dissociative ionisation here is e⁻ + Pd(allyl)H → Pd(allyl)⁺ + H + 2 e⁻, at 9.00 eV. It's the lowest in the other methods too.", "In ωB97M-V the lowest dissociative attachment here is e⁻ + Pd(allyl)H → PdH⁻ + allyl, at 0.99 eV. It's the lowest in the other methods too."]}, "structures": [{"species": "Pd(allyl)H", "spin": "singlet", "in_ωB97X-D3(BJ)": {"parts": [{"part": "Pd", "count": 1, "Hirshfeld_charge_e": 0.43}, {"part": "allyl", "count": 1, "distances_Å": {"Pd–C": [2.025, 2.168, 2.339]}, "Hirshfeld_charge_e": -0.21}, {"part": "H", "count": 1, "distances_Å": {"Pd–H": 1.582}, "Hirshfeld_charge_e": -0.22}], "angles_degrees": {"H–Pd–allyl": [131]}, "zero_point_energy_eV": 2.117, "atoms_Å": "Pd 0.000 0.000 0.000; C -2.021 -0.987 -0.642; C -1.702 0.155 -1.334; C -1.360 1.366 -0.620; H -2.420 -0.938 0.367; H -2.107 -1.936 -1.159; H -1.464 0.085 -2.391; H -0.993 2.210 -1.191; H -1.946 1.636 0.255; H 1.062 1.080 0.459"}}, {"species": "Pd(allyl)H⁺", "spin": "doublet", "⟨S²⟩_in_ωB97M-V": 0.75, "spins_relaxed": ["doublet", "quartet"], "starts_relaxed": {"by the learned potential": 28, "by DFT": 4}, "in_ωB97X-D3(BJ)": {"parts": [{"part": "Pd", "count": 1, "Hirshfeld_charge_e": 0.78, "Hirshfeld_spin": 0.85}, {"part": "allyl", "count": 1, "distances_Å": {"Pd–C": [2.186, 2.238, 3.021]}, "Hirshfeld_charge_e": 0.16, "Hirshfeld_spin": 0.14}, {"part": "H", "count": 1, "distances_Å": {"Pd–H": 3.158}, "Hirshfeld_charge_e": 0.07, "Hirshfeld_spin": 0.0}], "angles_degrees": {"H–Pd–allyl": [42]}, "zero_point_energy_eV": 2.233, "atoms_Å": "Pd 0.000 0.000 0.000; C -1.981 0.333 -0.862; C -1.209 1.401 -1.258; C -1.177 2.724 -0.564; H -2.642 0.420 -0.003; H -2.132 -0.516 -1.521; H -0.713 1.339 -2.226; H -1.737 3.443 -1.172; H -1.641 2.684 0.423; H -0.160 3.116 -0.485"}}, {"species": "Pd(allyl)H⁻", "spin": "doublet", "⟨S²⟩_in_ωB97M-V": 0.76, "starts_relaxed": {"by the learned potential": 24, "by DFT": 2}, "in_ωB97X-D3(BJ)": {"parts": [{"part": "Pd", "count": 1, "Hirshfeld_charge_e": 0.16, "Hirshfeld_spin": 0.64}, {"part": "allyl", "count": 1, "distances_Å": {"Pd–C": [2.151, 2.261, 2.311]}, "Hirshfeld_charge_e": -0.76, "Hirshfeld_spin": 0.32}, {"part": "H", "count": 1, "distances_Å": {"Pd–H": 1.658}, "Hirshfeld_charge_e": -0.4, "Hirshfeld_spin": 0.04}], "angles_degrees": {"H–Pd–allyl": [149]}, "zero_point_energy_eV": 2.013, "atoms_Å": "Pd 0.000 0.000 0.000; C -1.412 -0.647 -1.642; C -2.085 -0.213 -0.484; C -2.038 1.090 0.039; H -1.170 0.058 -2.433; H -1.494 -1.687 -1.941; H -2.542 -0.980 0.142; H -2.518 1.307 0.986; H -1.812 1.938 -0.600; H 1.150 0.597 1.035"}}], "notes_on_the_results": {"doubts": ["ωB97M-V is 0.39 eV from CCSD(T) for e⁻ + Pd(allyl)H → PdH + allyl⁺ + 2 e⁻ (and over 0.35 eV for the adiabatic ionisation energy and 1 more threshold), so the main value is unsure."]}, "run_times": ["ωB97X-D3(BJ) relaxations of a neutral species, with its vibrations, and its single points in four functionals and with spin–orbit coupling, and its ions at that structure, its Hartree–Fock orbitals and its dipole in small fields, in PySCF, 5 runs (1 to 10 atoms): 6 to 984 s each on 4 vCPUs (AMD EPYC).", "CCSD(T) in a quadruple-zeta basis, in PySCF, 12 runs (9 to 10 atoms): 86 to 948 s each on 16 vCPUs (AMD EPYC, Intel Xeon).", "search over the ions' shapes, conformers and spins, with the learned potential OrbMol-v2, 3 runs (8 to 10 atoms): 35 to 47 s each on 4 vCPUs (AMD EPYC).", "ωB97X-D3(BJ) relaxations of a cation, with its vibrations, and its single points in four functionals and with spin–orbit coupling, in PySCF, 5 runs (1 to 10 atoms): 4 to 737 s each on 4 vCPUs (AMD EPYC).", "ωB97X-D3(BJ) relaxations of an anion, with its vibrations, and its single points in four functionals and with spin–orbit coupling, in PySCF, 5 runs (1 to 10 atoms): 4 to 1,003 s each on 4 vCPUs (AMD EPYC, Intel Xeon).", "search over shapes, conformers and spins, with the learned potential OrbMol-v2 (2 atoms): 9 s on 4 vCPUs (AMD EPYC).", "CCSD(T) in a quadruple-zeta basis, in PySCF, 9 runs (1 to 8 atoms): 4 to 119 s each on 4 vCPUs (AMD EPYC)."]}